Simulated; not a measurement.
{"formula": "Pd3S2", "space_group": "C2/c", "property": "band gap", "method": {"name": "HSE06, without phonons or spin–orbit coupling", "program": "dft", "known_error": "In our tests HSE06 closed several narrow gaps, of up to 0.3 eV, and an optical one of 0.75 eV. A zero can also be false where the real crystal has a lower symmetry."}, "notes": ["The calculation keeps the crystal's symmetry, so it could miss a gap that needs orbitals or charges to order, or atoms to pair."], "structure": {"cell": {"a": 11.451, "b": 5.754, "c": 5.698, "beta": 117.17}, "sites": [["Pd", "4e", 0, 0.109, 0.25], ["Pd", "8f", 0.1321, 0.4646, 0.7724], ["S", "8f", 0.1477, 0.1835, 0.0834]], "relaxed_in": "r²SCAN", "starting_structure": "a calculated one from the Alexandria database"}, "values": {"band_gap_eV": 0.0}, "ground_state": {"method": "r²SCAN", "program": "dft", "energy_above_hull_meV_per_atom": 114, "band_gap_eV": 0.0, "magnetic_order": "none"}, "run_times": {"this_property": ["HSE06 single point with band energies (10 atoms, 5×5×5 k-mesh, bands at 14 k-points): 35 s on 16 vCPUs (AMD EPYC).", "HSE06 single point (10 atoms, 5×5×5 k-mesh): 20 s on 16 vCPUs (AMD EPYC).", "Together these used 15 vCPU-minutes."]}}